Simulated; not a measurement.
{"material": "amorphous Al₆₀Si₂₃Ta₁₇ oxide", "nominal_atomic_percent": {"Al": 21.54, "O": 64.09, "Si": 8.26, "Ta": 6.1}, "how_its_cells_were_made": "The learned potential PET-MAD-S 1.6 cooled 6 melts of about 101 atoms (starting temperature 3400 to 4200 K) at 75 to 91 K/ps, with its pressure corrected to DFT's, to 45% of their starting temperature, and then to 300 K in a few ps. VASP, in r²SCAN+rVV10 without spin, then relaxed each glass's atoms and volume at 0 K. Springs kept the hot anions from pairing. So fast a quench leaves more disorder than a real glass has, and the composition may really crystallise or unmix.", "cell": "Number 5 of 6. One cell's values scatter about the glass's.", "atoms_in_the_cell": {"Al": 22, "O": 66, "Si": 9, "Ta": 6}, "structure": {"method": "A learned potential's quench, last relaxed in r²SCAN+rVV10 by our DFT code.", "cubic_cell_side_angstrom": 10.792, "positions_angstrom": {"Al": [[8.53, 6.28, 0.44], [2.47, 3.36, 5.0], [0.51, 8.72, 5.34], [3.16, 7.24, 4.48], [6.64, 0.86, 9.76], [5.35, 1.99, 5.31], [1.36, 0.79, 9.27], [1.79, 6.05, 6.58], [0.82, 0.8, 4.23], [8.05, 10.07, 1.34], [5.24, 3.9, 9.21], [3.98, 1.52, 9.12], [9.6, 1.75, 0.68], [10.23, 10.21, 7.18], [6.91, 4.97, 2.73], [9.75, 6.06, 3.28], [1.42, 6.93, 1.64], [2.66, 0.37, 6.27], [4.22, 8.34, 2.28], [2.26, 3.97, 8.16], [7.42, 8.52, 9.88], [0.35, 3.93, 2.71]], "O": [[10.11, 8.51, 6.65], [0.68, 7.95, 9.2], [1.18, 4.36, 9.52], [8.02, 6.33, 7.49], [9.51, 3.59, 8.78], [4.39, 3.48, 5.09], [10.09, 1.77, 4.43], [7.54, 3.41, 3.33], [2.11, 6.61, 0.12], [5.46, 9.73, 2.74], [10.09, 2.84, 1.9], [8.79, 8.37, 0.45], [3.24, 8.32, 9.27], [10.28, 7.59, 3.97], [9.04, 0.35, 6.44], [1.99, 4.29, 6.42], [9.92, 4.51, 4.09], [0.33, 9.83, 3.87], [10.7, 10.58, 8.81], [9.59, 10.77, 0.68], [4.43, 1.06, 1.48], [6.04, 5.46, 4.18], [0.09, 6.03, 7.09], [8.27, 4.52, 0.23], [2.5, 6.09, 8.2], [5.31, 1.01, 3.89], [3.69, 5.91, 5.46], [6.11, 8.47, 8.67], [7.05, 0.76, 8.06], [6.98, 6.86, 10.56], [3.07, 9.52, 1.68], [0.96, 10.34, 6.18], [1.3, 10.3, 10.71], [8.3, 6.1, 2.31], [2.78, 0.31, 8.11], [5.83, 4.93, 6.73], [7.17, 0.74, 1.93], [5.83, 5.07, 1.42], [4.34, 8.98, 6.55], [1.52, 1.03, 2.58], [8.97, 8.81, 8.89], [5.52, 2.31, 9.87], [8.37, 4.09, 6.22], [1.99, 1.71, 5.28], [4.86, 5.44, 9.85], [4.83, 7.48, 0.94], [3.83, 3.22, 8.34], [4.95, 0.03, 9.39], [8.72, 9.41, 2.82], [9.58, 6.34, 9.79], [8.11, 2.02, 10.36], [1.84, 3.87, 3.51], [6.65, 10.16, 5.73], [4.47, 0.86, 6.27], [1.13, 2.33, 8.13], [7.09, 10.12, 10.61], [0.25, 8.39, 1.55], [3.08, 10.22, 4.71], [1.78, 7.51, 5.53], [0.1, 1.95, 10.31], [4.63, 8.07, 4.1], [2.7, 1.52, 10.34], [0.25, 5.66, 2.11], [7.11, 1.93, 5.65], [2.69, 7.21, 2.81], [7.06, 4.05, 8.65]], "Si": [[7.39, 4.89, 7.21], [10.2, 8.88, 2.91], [5.03, 5.02, 5.31], [7.47, 0.52, 6.55], [8.23, 3.56, 9.78], [5.53, 6.2, 0.31], [2.13, 7.13, 9.43], [5.66, 0.53, 2.37], [0.2, 3.14, 9.22]], "Ta": [[2.6, 0.42, 1.22], [4.92, 9.9, 4.84], [4.53, 9.28, 8.37], [9.71, 7.05, 8.07], [8.74, 3.03, 4.66], [10.41, 9.3, 10.35]]}}, "density": {"method": "The volume that VASP's r²SCAN+rVV10 gave after the learned potential's quench.", "known_error": "It was 4% from the measured density (root mean square) in 45 oxide glasses and dense films.", "g_per_cm3": 3.95}, "thermal_conductivity": {"method": "Calculated by the harmonic theory of Allen and Feldman, in r²SCAN+rVV10 without spin, by our plane-wave PAW DFT code. That relaxed the cell's atoms again at its volume, to 0.003 eV/Å, and found its force constants by perturbation theory, at 500 eV and Γ. They were interpolated to 4×4×4 wavevectors, with the long-ranged forces of the Born charges. A mode's diffusivity sums its couplings to the others by the heat flux, and we gave that sum's delta function a Gaussian's standard deviation of 1.4 meV, which is four spacings of the lower half of the modes. The modes have Bose–Einstein statistics, and the structure is frozen at every temperature. Anharmonicity, the long free paths of sound waves, any electrons' heat and a film's interfaces are left out.", "known_error": "It usually reads low, and it failed its check on films. For about 55 bulk oxide glasses at room temperature, it gave a median 0.8 of the measured value, and 0.65 to 1.1 for eight in ten. About a quarter of those were measured as diffusivities, which we multiplied by our own heat capacities. For 19 oxide and nitride films the median was 0.8 too, but that range was 0.5 to 1.6, and it predicted the changes between one laboratory's films no better than assuming none. In–Zn and In–Ga–Zn oxides read 0.45 to 0.75, and no oxide of Hf or Zr could be checked. Other temperatures are nearly unchecked, and the cold values can be much lower still, as Si₃N₄'s was at 100 K.", "cautions": ["Some of these results are doubtful; see the notes after them."], "at_300_k_w_per_m_k": 0.95, "along_x_y_and_z_at_300_k_w_per_m_k": [1.05, 0.907, 0.894], "by_temperature_w_per_m_k": {"100 K": 0.403, "150 K": 0.604, "200 K": 0.755, "250 K": 0.867, "300 K": 0.95, "400 K": 1.06, "500 K": 1.12, "600 K": 1.16}, "notes_on_the_results": {"cautions": ["In this cell, some interpolated modes away from Γ are imaginary, and are left out."]}}, "dielectric_response": {"method": "Perturbation theory in r²SCAN+rVV10 by our DFT code, on a shifted 2×2×2 mesh, with the ions' part from the harmonic modes at Γ. One soft mode can dominate that part in a cell.", "known_error": "These weren't themselves checked against measurements. In 356 oxide cells both constants were a median 2% above those of a method in VASP, whose static constant erred by about 25% against measured oxides. That one was 1.6 to 1.8 times too high for five of nine films with much La or Zr, and only 0.4 to 0.6 of the four highest measured constants, those of Nb₂O₅, SrTa₂O₆, LaLuO₃ and a bismuth borate.", "electronic_dielectric_constant": 2.89, "static_dielectric_constant": 9.29, "mean_born_charges_e": {"Al": 2.87, "O": -1.85, "Si": 3.28, "Ta": 4.91}}, "run_times": ["r²SCAN+rVV10 relaxation, perturbation theory with a field and Allen–Feldman sums in our DFT code (103 atoms): 426 s on 16 vCPUs (AMD EPYC)."]}